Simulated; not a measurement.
{"formula": "BaHgSe2", "space_group": "Pmc2_1", "property": "refractive index and optical absorption", "method": {"name": "r²SCAN+rVV10 by independent particles, moved to HSE06's gap, without excitons, local fields, phonons or spin–orbit coupling", "program": "dft", "known_error": "In our tests on 54 crystals with direct gaps over 1.2 eV, it missed the refractive index measured below the gap by 3% on average, while Abbe numbers were about a quarter too high, and absorption near the edge was often only half the measured."}, "notes": ["If p, d or f levels of Hg form a band edge, spin–orbit coupling mixes them, which can brighten a weak or forbidden transition, though not one that parity forbids, and can shrink the spread between polarisations.", "The onsets share the error of HSE06's gap. In our tests on 150 semiconductors to which it gave 1 to 4 eV, HSE06 missed the measured gap by 0.3 eV on average, and was up to about 1 eV too narrow in ionic ones.", "Coordinates of k are in the reciprocal axes of the conventional cell.", "The remaining notes are on the crystal's structure and ground state.", "Without spin–orbit coupling, a narrow gap in r²SCAN+rVV10 of a compound of Sb, Te, Hg or Tl can be too wide as well as too narrow."], "caution": "Some of these results are doubtful; see the notes after them.", "values": {"refractive_index_at_long_wavelengths": 2.66, "electronic_permittivity": 7.08, "refractive_index_at_589_nm": 3.0, "refractive_index_at_589_nm_by_polarisation": {"along a": 2.73, "along b": 3.23, "along c": 3.05}, "birefringence_at_long_wavelengths": 0.109, "birefringence_at_589_nm": 0.5, "abbe_number": null, "onset_of_direct_absorption_at_1_per_μm_eV": 1.67, "onset_above_band_gap_eV": 0.1, "onset_of_direct_absorption_at_10_per_μm_eV": 2.46, "direct_absorption_at_589_nm_per_μm": 7.2, "efficiency_of_an_ideal_solar_cell_0.5_μm_thick_by_direct_absorption_percent": 27.4}, "structure": {"cell": {"a": 4.374, "b": 14.906, "c": 7.608}, "sites": [["Ba", "2a", 0, 0.1012, 0], ["Ba", "2a", 0, 0.3916, 0.3201], ["Hg", "2b", 0.5, 0.1433, 0.5066], ["Hg", "2b", 0.5, 0.3515, 0.8395], ["Se", "2a", 0, 0.2263, 0.621], ["Se", "2b", 0.5, 0.0164, 0.2755], ["Se", "2b", 0.5, 0.2603, 0.1116], ["Se", "2b", 0.5, 0.4701, 0.6113]], "relaxed_in": "r²SCAN+rVV10", "starting_structure": "a measured one from the Crystallography Open Database"}, "ground_state": {"method": "r²SCAN+rVV10", "program": "dft", "energy_above_hull_meV_per_atom": 0, "magnetic_order": "none"}, "notes_on_the_results": {"notes": ["Every transition is moved up by 0.41 eV, which makes the least direct gap 1.62 eV, as in HSE06. The band gap in HSE06 is 1.56 eV, and without phonons nothing is absorbed between the two.", "The transition across r²SCAN+rVV10's least direct gap, at the zone-boundary point k = (0, 0.5, 0), is weak: its Kane energy 2|p|²/m is 0.47 eV, as a mean over polarisations (0.00 along a, 0.00 along b and 1.4 along c). The first transition at that point whose mean Kane energy is 1 eV or more lies 0.05 eV higher.", "Some polarisation reaches 1 per μm at 1.64 eV, and at 1.91 eV all of them do, a spread of 0.27 eV. By axis, it is first reached at 1.66 eV along a, 1.91 eV along b and 1.64 eV along c.", "Up to 9 eV, the mean ε₂, smoothed, has peaks of 7.4 at 4.4 eV and 7.4 at 6.7 eV.", "Light of 589 nm lies above the direct gap, so the index there is the real part of a complex one, which we haven't tested and which can change fast with the wavelength. The mean index rises by 0.0805 from 656 to 486 nm, for an Abbe number of 24.9, which doesn't count, since the crystal absorbs at or near those wavelengths.", "Sunlight (AM1.5G) offers 26.8 mA/cm² above the band gap of 1.56 eV, of which a film 500 nm thick on a mirror, with no reflection at its front, absorbs 23.6 by direct transitions. With only the radiative loss of a perfect absorber with that gap, a film's efficiency would be 27.4%.", "Spin–orbit coupling, which is left out, narrows the least direct gap by 0.09 eV, and may move the onsets by as much."]}, "run_times": {"this_property": ["HSE06 single point with band energies (16 atoms, 30 k-points, bands at 6 k-points): 46 s on 32 vCPUs (AMD EPYC).", "r²SCAN+rVV10 single point with independent-particle optics, 2 runs (16 atoms, 36 k-points): 52 s (1 k-point for the optics, 46 empty bands) and 13 min (107 empty bands) on 4 vCPUs (AMD EPYC).", "Together these used 79 vCPU-minutes."]}}